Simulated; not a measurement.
{"series": "O K edges: oxygen vacancies in amorphous In–Ga–Zn oxides with In:Zn = 1:2", "what_changes": "Ga's share of the cations, and the rate of cooling where the members' names differ in it", "about": "These values are gathered from the members' own records, and the series may have further members that aren't given here. A pair of members is compared in the methods that have both. The methods disagree on it if two put it in opposite orders, each by more than any stated margin, and it's otherwise too close to tell if one is within that margin. Signs are counted likewise. A percentage is null where the mean size is within the margin. Agreement between methods doesn't show that they're right.", "quantities": [{"quantity": "the mean over a film of the change from the perfect film in the edge of the most changed O within 4 Å at charge +2, in eV", "methods_and_checks": ["Plane-wave PAW DFT in VASP 6.6.1, with the potentials In_d, Ga_d_GW, Zn, O and H, at 450 eV, in a periodic amorphous cell of about 72 metal atoms, made self-consistent at the one k-point (¼, ¼, ¼). Each run begins with a rough one in PBEsol, which in a charged cell gives a BRMIX warning, as it starts from neutral atoms. Every run is a single point at a structure that r²SCAN relaxed in our DFT code, in a cell that a learned potential had quenched. A defect's structure is a minimum from a search about one site. It needn't be the lowest there, nor its charge the stable one. The cell has one defect for about 100 O, and a uniform background cancels any charge. Its O are matched to the perfect film's by the least movement, which also names any vacant site, and a distance from the defect is from the nearest of that site and its H. The O K edge is the absorption of X-rays by one O's 1s electron, in the dipole approximation, as the mean of three polarisations. The cell is made self-consistent, without spin, with a whole 1s electron or half of one taken from that O and from the cell, in the meta-GGA r²SCAN or LAK. With that density held, the empty levels are found at four special k-points. A line's energy is its level, plus the cost in total energy of the whole hole in the same functional, plus one constant for each method, which puts crystalline ZnO's highest peak at 537.6 eV, the median of seven published spectra, which span 1.1 eV. Lines are Gaussians, 1 eV wide at half height, and there are no vibrations or excitations of a second electron. Everything is for 528 to 548 eV. The edge is where the cross-section first reaches 0.25 Mb, the mean energy is weighted by it, and a peak is a maximum that stands out by 3% of the highest. An initial-state shift is the depth of r²SCAN's 1s level with no hole, less the mean in the perfect cell. For that, the levels of the half of the atoms that lie furthest from the defect are aligned with the perfect cell's. The O is the hydroxyl's, or at a vacancy the one within 4 Å whose level the vacancy changes most, up or down. It's compared with the O at the same site of the perfect film. A film's spectrum would be the mean over all its O. In, Ga and Zn count as bonded to O within 2.65, 2.35 and 2.5 Å, and to H within 2.45, 2.2 and 2.25, and H to O within 1.3. At three sites in r²SCAN with a whole hole, a 3×3×3 mesh in place of the four k-points changed the cross-section by 1% on average, and moved the edge and peaks by at most 0.1 eV, though a faint peak can come or go. No larger cell was tried, and no second code has repeated a spectrum. Six measured peaks of crystalline β-Ga₂O₃, In₂O₃ and Mg(OH)₂ were compared with our nearest ones. On the scale that we had fixed beforehand, from the highest peaks of ZnO and MgO, r²SCAN's with a whole hole were 1.0 eV off on average, or 30% of the peaks' spacing, which misses our bar of 15%. That matched different peaks of MgO, so after seeing the spectra we set the scale here on ZnO alone. On it the miss is 0.5 eV (15%) with a whole hole in either functional, which is no fresh test. Half a hole does as well on the oxides, but gives no separate first peak in the hydroxide. The heights weren't checked, and we found no measured spectrum of a film like these or of a defect. Sites with no such form, which can be most of them, give no value. Two sites that lead to one form count once, and a quantity is over those that have it in all its methods. The methods share their atoms, so they can agree on a difference that is only the sample's scatter."], "members": [{"member": "In:Ga:Zn = 1:0:2, cooled at 10 K/ps", "note": "Over 31 values, with a standard error of about 0.06. In 13, the form leaves a lasting rearrangement of the film. In 1, the form relaxes to another structure in HSE06. In 5, the form lies over another that a wider search found at its site.", "r²SCAN, whole hole": -0.19, "r²SCAN, half a hole": -0.22, "LAK, whole hole": -0.24}, {"member": "In:Ga:Zn = 1:1:2, cooled at 30 K/ps", "note": "Over 35 values, with a standard error of about 0.08. In 18, the form leaves a lasting rearrangement of the film. In 1, the form relaxes to another structure in HSE06. In 6, the form lies over another that a wider search found at its site.", "r²SCAN, whole hole": -0.21, "r²SCAN, half a hole": -0.25, "LAK, whole hole": -0.26}, {"member": "In:Ga:Zn = 1:3:2, cooled at 10 K/ps", "note": "Over 33 values, with a standard error of about 0.09. In 11, the form leaves a lasting rearrangement of the film. In 5, the form lies over another that a wider search found at its site.", "r²SCAN, whole hole": -0.13, "r²SCAN, half a hole": -0.19, "LAK, whole hole": -0.17}], "agreement": {"margin": 0.13, "all methods": {"on_each_member's_sign": {"agree": 2, "disagree": 0, "too_close_to_tell": 1}, "on_each_pair's_order": {"agree": 0, "disagree": 0, "too_close_to_tell": 3}}, "r²SCAN, half a hole against r²SCAN, whole hole": {"on_each_member's_sign": {"agree": 2, "disagree": 0, "too_close_to_tell": 1}, "on_each_pair's_order": {"agree": 0, "disagree": 0, "too_close_to_tell": 3}, "mean_difference": -0.0433, "mean_absolute_difference_as_percent_of_the_mean_size": 24.5, "mean_absolute_difference_in_changes_between_members_as_percent_of_their_mean_size": null}, "LAK, whole hole against r²SCAN, whole hole": {"on_each_member's_sign": {"agree": 2, "disagree": 0, "too_close_to_tell": 1}, "on_each_pair's_order": {"agree": 0, "disagree": 0, "too_close_to_tell": 3}, "mean_difference": -0.0467, "mean_absolute_difference_as_percent_of_the_mean_size": 26.4, "mean_absolute_difference_in_changes_between_members_as_percent_of_their_mean_size": null}}}, {"quantity": "the mean over a film of the change from the perfect film in the edge of the most changed O within 4 Å at charge 0, in eV", "methods_and_checks": ["Plane-wave PAW DFT in VASP 6.6.1, with the potentials In_d, Ga_d_GW, Zn, O and H, at 450 eV, in a periodic amorphous cell of about 72 metal atoms, made self-consistent at the one k-point (¼, ¼, ¼). Each run begins with a rough one in PBEsol, which in a charged cell gives a BRMIX warning, as it starts from neutral atoms. Every run is a single point at a structure that r²SCAN relaxed in our DFT code, in a cell that a learned potential had quenched. A defect's structure is a minimum from a search about one site. It needn't be the lowest there, nor its charge the stable one. The cell has one defect for about 100 O, and a uniform background cancels any charge. Its O are matched to the perfect film's by the least movement, which also names any vacant site, and a distance from the defect is from the nearest of that site and its H. The O K edge is the absorption of X-rays by one O's 1s electron, in the dipole approximation, as the mean of three polarisations. The cell is made self-consistent, without spin, with a whole 1s electron or half of one taken from that O and from the cell, in the meta-GGA r²SCAN or LAK. With that density held, the empty levels are found at four special k-points. A line's energy is its level, plus the cost in total energy of the whole hole in the same functional, plus one constant for each method, which puts crystalline ZnO's highest peak at 537.6 eV, the median of seven published spectra, which span 1.1 eV. Lines are Gaussians, 1 eV wide at half height, and there are no vibrations or excitations of a second electron. Everything is for 528 to 548 eV. The edge is where the cross-section first reaches 0.25 Mb, the mean energy is weighted by it, and a peak is a maximum that stands out by 3% of the highest. An initial-state shift is the depth of r²SCAN's 1s level with no hole, less the mean in the perfect cell. For that, the levels of the half of the atoms that lie furthest from the defect are aligned with the perfect cell's. The O is the hydroxyl's, or at a vacancy the one within 4 Å whose level the vacancy changes most, up or down. It's compared with the O at the same site of the perfect film. A film's spectrum would be the mean over all its O. In, Ga and Zn count as bonded to O within 2.65, 2.35 and 2.5 Å, and to H within 2.45, 2.2 and 2.25, and H to O within 1.3. At three sites in r²SCAN with a whole hole, a 3×3×3 mesh in place of the four k-points changed the cross-section by 1% on average, and moved the edge and peaks by at most 0.1 eV, though a faint peak can come or go. No larger cell was tried, and no second code has repeated a spectrum. Six measured peaks of crystalline β-Ga₂O₃, In₂O₃ and Mg(OH)₂ were compared with our nearest ones. On the scale that we had fixed beforehand, from the highest peaks of ZnO and MgO, r²SCAN's with a whole hole were 1.0 eV off on average, or 30% of the peaks' spacing, which misses our bar of 15%. That matched different peaks of MgO, so after seeing the spectra we set the scale here on ZnO alone. On it the miss is 0.5 eV (15%) with a whole hole in either functional, which is no fresh test. Half a hole does as well on the oxides, but gives no separate first peak in the hydroxide. The heights weren't checked, and we found no measured spectrum of a film like these or of a defect. Sites with no such form, which can be most of them, give no value. Two sites that lead to one form count once, and a quantity is over those that have it in all its methods. The methods share their atoms, so they can agree on a difference that is only the sample's scatter."], "members": [{"member": "In:Ga:Zn = 1:0:2, cooled at 10 K/ps", "note": "Over 26 values, with a standard error of about 0.05. In 8, the form is shallow in r²SCAN, and may ionise in a larger cell. In 5, the form leaves a lasting rearrangement of the film. In 2, the form relaxes to another structure in HSE06. In 1, the form lies over another that a wider search found at its site.", "r²SCAN, whole hole": -0.27, "r²SCAN, half a hole": -0.38, "LAK, whole hole": -0.28}, {"member": "In:Ga:Zn = 1:1:2, cooled at 30 K/ps", "note": "Over 32 values, with a standard error of about 0.07. In 6, the form leaves a lasting rearrangement of the film. In 1, the form relaxes to another structure in HSE06. In 1, the form is shallow in r²SCAN, and may ionise in a larger cell.", "r²SCAN, whole hole": -0.16, "r²SCAN, half a hole": -0.22, "LAK, whole hole": -0.16}, {"member": "In:Ga:Zn = 1:3:2, cooled at 10 K/ps", "note": "Over 32 values, with a standard error of about 0.06. In 1, the form lies over another that a wider search found at its site. In 2, the form leaves a lasting rearrangement of the film.", "r²SCAN, whole hole": -0.19, "r²SCAN, half a hole": -0.3, "LAK, whole hole": -0.2}], "agreement": {"margin": 0.09, "all methods": {"on_each_member's_sign": {"agree": 3, "disagree": 0}, "on_each_pair's_order": {"agree": 1, "disagree": 0, "too_close_to_tell": 2}}, "r²SCAN, half a hole against r²SCAN, whole hole": {"on_each_member's_sign": {"agree": 3, "disagree": 0}, "on_each_pair's_order": {"agree": 1, "disagree": 0, "too_close_to_tell": 2}, "mean_difference": -0.0933, "mean_absolute_difference_as_percent_of_the_mean_size": 45.2, "mean_absolute_difference_in_changes_between_members_as_percent_of_their_mean_size": null}, "LAK, whole hole against r²SCAN, whole hole": {"on_each_member's_sign": {"agree": 3, "disagree": 0}, "on_each_pair's_order": {"agree": 1, "disagree": 0, "too_close_to_tell": 2}, "mean_difference": -0.00667, "mean_absolute_difference_as_percent_of_the_mean_size": 3.2, "mean_absolute_difference_in_changes_between_members_as_percent_of_their_mean_size": null}}}, {"quantity": "the mean over a film of the change from the perfect film in the mean energy of the most changed O within 4 Å at charge +2, in eV", "methods_and_checks": ["Plane-wave PAW DFT in VASP 6.6.1, with the potentials In_d, Ga_d_GW, Zn, O and H, at 450 eV, in a periodic amorphous cell of about 72 metal atoms, made self-consistent at the one k-point (¼, ¼, ¼). Each run begins with a rough one in PBEsol, which in a charged cell gives a BRMIX warning, as it starts from neutral atoms. Every run is a single point at a structure that r²SCAN relaxed in our DFT code, in a cell that a learned potential had quenched. A defect's structure is a minimum from a search about one site. It needn't be the lowest there, nor its charge the stable one. The cell has one defect for about 100 O, and a uniform background cancels any charge. Its O are matched to the perfect film's by the least movement, which also names any vacant site, and a distance from the defect is from the nearest of that site and its H. The O K edge is the absorption of X-rays by one O's 1s electron, in the dipole approximation, as the mean of three polarisations. The cell is made self-consistent, without spin, with a whole 1s electron or half of one taken from that O and from the cell, in the meta-GGA r²SCAN or LAK. With that density held, the empty levels are found at four special k-points. A line's energy is its level, plus the cost in total energy of the whole hole in the same functional, plus one constant for each method, which puts crystalline ZnO's highest peak at 537.6 eV, the median of seven published spectra, which span 1.1 eV. Lines are Gaussians, 1 eV wide at half height, and there are no vibrations or excitations of a second electron. Everything is for 528 to 548 eV. The edge is where the cross-section first reaches 0.25 Mb, the mean energy is weighted by it, and a peak is a maximum that stands out by 3% of the highest. An initial-state shift is the depth of r²SCAN's 1s level with no hole, less the mean in the perfect cell. For that, the levels of the half of the atoms that lie furthest from the defect are aligned with the perfect cell's. The O is the hydroxyl's, or at a vacancy the one within 4 Å whose level the vacancy changes most, up or down. It's compared with the O at the same site of the perfect film. A film's spectrum would be the mean over all its O. In, Ga and Zn count as bonded to O within 2.65, 2.35 and 2.5 Å, and to H within 2.45, 2.2 and 2.25, and H to O within 1.3. At three sites in r²SCAN with a whole hole, a 3×3×3 mesh in place of the four k-points changed the cross-section by 1% on average, and moved the edge and peaks by at most 0.1 eV, though a faint peak can come or go. No larger cell was tried, and no second code has repeated a spectrum. Six measured peaks of crystalline β-Ga₂O₃, In₂O₃ and Mg(OH)₂ were compared with our nearest ones. On the scale that we had fixed beforehand, from the highest peaks of ZnO and MgO, r²SCAN's with a whole hole were 1.0 eV off on average, or 30% of the peaks' spacing, which misses our bar of 15%. That matched different peaks of MgO, so after seeing the spectra we set the scale here on ZnO alone. On it the miss is 0.5 eV (15%) with a whole hole in either functional, which is no fresh test. Half a hole does as well on the oxides, but gives no separate first peak in the hydroxide. The heights weren't checked, and we found no measured spectrum of a film like these or of a defect. Sites with no such form, which can be most of them, give no value. Two sites that lead to one form count once, and a quantity is over those that have it in all its methods. The methods share their atoms, so they can agree on a difference that is only the sample's scatter."], "members": [{"member": "In:Ga:Zn = 1:0:2, cooled at 10 K/ps", "note": "Over 31 values, with a standard error of about 0.04. In 13, the form leaves a lasting rearrangement of the film. In 1, the form relaxes to another structure in HSE06. In 5, the form lies over another that a wider search found at its site.", "r²SCAN, whole hole": -0.16, "r²SCAN, half a hole": -0.2, "LAK, whole hole": -0.18}, {"member": "In:Ga:Zn = 1:1:2, cooled at 30 K/ps", "note": "Over 35 values, with a standard error of about 0.04. In 18, the form leaves a lasting rearrangement of the film. In 1, the form relaxes to another structure in HSE06. In 6, the form lies over another that a wider search found at its site.", "r²SCAN, whole hole": -0.03, "r²SCAN, half a hole": -0.09, "LAK, whole hole": -0.04}, {"member": "In:Ga:Zn = 1:3:2, cooled at 10 K/ps", "note": "Over 33 values, with a standard error of about 0.04. In 11, the form leaves a lasting rearrangement of the film. In 5, the form lies over another that a wider search found at its site.", "r²SCAN, whole hole": -0.11, "r²SCAN, half a hole": -0.16, "LAK, whole hole": -0.13}], "agreement": {"margin": 0.06, "all methods": {"on_each_member's_sign": {"agree": 2, "disagree": 0, "too_close_to_tell": 1}, "on_each_pair's_order": {"agree": 2, "disagree": 0, "too_close_to_tell": 1}}, "r²SCAN, half a hole against r²SCAN, whole hole": {"on_each_member's_sign": {"agree": 2, "disagree": 0, "too_close_to_tell": 1}, "on_each_pair's_order": {"agree": 2, "disagree": 0, "too_close_to_tell": 1}, "mean_difference": -0.05, "mean_absolute_difference_as_percent_of_the_mean_size": 50.0, "mean_absolute_difference_in_changes_between_members_as_percent_of_their_mean_size": 15.4}, "LAK, whole hole against r²SCAN, whole hole": {"on_each_member's_sign": {"agree": 2, "disagree": 0, "too_close_to_tell": 1}, "on_each_pair's_order": {"agree": 2, "disagree": 0, "too_close_to_tell": 1}, "mean_difference": -0.0167, "mean_absolute_difference_as_percent_of_the_mean_size": 16.7, "mean_absolute_difference_in_changes_between_members_as_percent_of_their_mean_size": 7.7}}}, {"quantity": "the mean over a film of the change from the perfect film in the mean energy of the most changed O within 4 Å at charge 0, in eV", "methods_and_checks": ["Plane-wave PAW DFT in VASP 6.6.1, with the potentials In_d, Ga_d_GW, Zn, O and H, at 450 eV, in a periodic amorphous cell of about 72 metal atoms, made self-consistent at the one k-point (¼, ¼, ¼). Each run begins with a rough one in PBEsol, which in a charged cell gives a BRMIX warning, as it starts from neutral atoms. Every run is a single point at a structure that r²SCAN relaxed in our DFT code, in a cell that a learned potential had quenched. A defect's structure is a minimum from a search about one site. It needn't be the lowest there, nor its charge the stable one. The cell has one defect for about 100 O, and a uniform background cancels any charge. Its O are matched to the perfect film's by the least movement, which also names any vacant site, and a distance from the defect is from the nearest of that site and its H. The O K edge is the absorption of X-rays by one O's 1s electron, in the dipole approximation, as the mean of three polarisations. The cell is made self-consistent, without spin, with a whole 1s electron or half of one taken from that O and from the cell, in the meta-GGA r²SCAN or LAK. With that density held, the empty levels are found at four special k-points. A line's energy is its level, plus the cost in total energy of the whole hole in the same functional, plus one constant for each method, which puts crystalline ZnO's highest peak at 537.6 eV, the median of seven published spectra, which span 1.1 eV. Lines are Gaussians, 1 eV wide at half height, and there are no vibrations or excitations of a second electron. Everything is for 528 to 548 eV. The edge is where the cross-section first reaches 0.25 Mb, the mean energy is weighted by it, and a peak is a maximum that stands out by 3% of the highest. An initial-state shift is the depth of r²SCAN's 1s level with no hole, less the mean in the perfect cell. For that, the levels of the half of the atoms that lie furthest from the defect are aligned with the perfect cell's. The O is the hydroxyl's, or at a vacancy the one within 4 Å whose level the vacancy changes most, up or down. It's compared with the O at the same site of the perfect film. A film's spectrum would be the mean over all its O. In, Ga and Zn count as bonded to O within 2.65, 2.35 and 2.5 Å, and to H within 2.45, 2.2 and 2.25, and H to O within 1.3. At three sites in r²SCAN with a whole hole, a 3×3×3 mesh in place of the four k-points changed the cross-section by 1% on average, and moved the edge and peaks by at most 0.1 eV, though a faint peak can come or go. No larger cell was tried, and no second code has repeated a spectrum. Six measured peaks of crystalline β-Ga₂O₃, In₂O₃ and Mg(OH)₂ were compared with our nearest ones. On the scale that we had fixed beforehand, from the highest peaks of ZnO and MgO, r²SCAN's with a whole hole were 1.0 eV off on average, or 30% of the peaks' spacing, which misses our bar of 15%. That matched different peaks of MgO, so after seeing the spectra we set the scale here on ZnO alone. On it the miss is 0.5 eV (15%) with a whole hole in either functional, which is no fresh test. Half a hole does as well on the oxides, but gives no separate first peak in the hydroxide. The heights weren't checked, and we found no measured spectrum of a film like these or of a defect. Sites with no such form, which can be most of them, give no value. Two sites that lead to one form count once, and a quantity is over those that have it in all its methods. The methods share their atoms, so they can agree on a difference that is only the sample's scatter."], "members": [{"member": "In:Ga:Zn = 1:0:2, cooled at 10 K/ps", "note": "Over 26 values, with a standard error of about 0.03. In 8, the form is shallow in r²SCAN, and may ionise in a larger cell. In 5, the form leaves a lasting rearrangement of the film. In 2, the form relaxes to another structure in HSE06. In 1, the form lies over another that a wider search found at its site.", "r²SCAN, whole hole": 0.01, "r²SCAN, half a hole": -0.07, "LAK, whole hole": 0.01}, {"member": "In:Ga:Zn = 1:1:2, cooled at 30 K/ps", "note": "Over 32 values, with a standard error of about 0.04. In 6, the form leaves a lasting rearrangement of the film. In 1, the form relaxes to another structure in HSE06. In 1, the form is shallow in r²SCAN, and may ionise in a larger cell.", "r²SCAN, whole hole": 0.0, "r²SCAN, half a hole": -0.07, "LAK, whole hole": 0.0}, {"member": "In:Ga:Zn = 1:3:2, cooled at 10 K/ps", "note": "Over 32 values, with a standard error of about 0.04. In 1, the form lies over another that a wider search found at its site. In 2, the form leaves a lasting rearrangement of the film.", "r²SCAN, whole hole": 0.02, "r²SCAN, half a hole": -0.04, "LAK, whole hole": 0.01}], "agreement": {"margin": 0.06, "all methods": {"on_each_member's_sign": {"agree": 0, "disagree": 0, "too_close_to_tell": 3}, "on_each_pair's_order": {"agree": 0, "disagree": 0, "too_close_to_tell": 3}}, "r²SCAN, half a hole against r²SCAN, whole hole": {"on_each_member's_sign": {"agree": 0, "disagree": 0, "too_close_to_tell": 3}, "on_each_pair's_order": {"agree": 0, "disagree": 0, "too_close_to_tell": 3}, "mean_difference": -0.07, "mean_absolute_difference_as_percent_of_the_mean_size": null, "mean_absolute_difference_in_changes_between_members_as_percent_of_their_mean_size": null}, "LAK, whole hole against r²SCAN, whole hole": {"on_each_member's_sign": {"agree": 0, "disagree": 0, "too_close_to_tell": 3}, "on_each_pair's_order": {"agree": 0, "disagree": 0, "too_close_to_tell": 3}, "mean_difference": -0.00333, "mean_absolute_difference_as_percent_of_the_mean_size": null, "mean_absolute_difference_in_changes_between_members_as_percent_of_their_mean_size": null}}}, {"quantity": "the mean over a film of the edge of the most changed O within 4 Å at charge +2, in eV", "methods_and_checks": ["Plane-wave PAW DFT in VASP 6.6.1, with the potentials In_d, Ga_d_GW, Zn, O and H, at 450 eV, in a periodic amorphous cell of about 72 metal atoms, made self-consistent at the one k-point (¼, ¼, ¼). Each run begins with a rough one in PBEsol, which in a charged cell gives a BRMIX warning, as it starts from neutral atoms. Every run is a single point at a structure that r²SCAN relaxed in our DFT code, in a cell that a learned potential had quenched. A defect's structure is a minimum from a search about one site. It needn't be the lowest there, nor its charge the stable one. The cell has one defect for about 100 O, and a uniform background cancels any charge. Its O are matched to the perfect film's by the least movement, which also names any vacant site, and a distance from the defect is from the nearest of that site and its H. The O K edge is the absorption of X-rays by one O's 1s electron, in the dipole approximation, as the mean of three polarisations. The cell is made self-consistent, without spin, with a whole 1s electron or half of one taken from that O and from the cell, in the meta-GGA r²SCAN or LAK. With that density held, the empty levels are found at four special k-points. A line's energy is its level, plus the cost in total energy of the whole hole in the same functional, plus one constant for each method, which puts crystalline ZnO's highest peak at 537.6 eV, the median of seven published spectra, which span 1.1 eV. Lines are Gaussians, 1 eV wide at half height, and there are no vibrations or excitations of a second electron. Everything is for 528 to 548 eV. The edge is where the cross-section first reaches 0.25 Mb, the mean energy is weighted by it, and a peak is a maximum that stands out by 3% of the highest. An initial-state shift is the depth of r²SCAN's 1s level with no hole, less the mean in the perfect cell. For that, the levels of the half of the atoms that lie furthest from the defect are aligned with the perfect cell's. The O is the hydroxyl's, or at a vacancy the one within 4 Å whose level the vacancy changes most, up or down. It's compared with the O at the same site of the perfect film. A film's spectrum would be the mean over all its O. In, Ga and Zn count as bonded to O within 2.65, 2.35 and 2.5 Å, and to H within 2.45, 2.2 and 2.25, and H to O within 1.3. At three sites in r²SCAN with a whole hole, a 3×3×3 mesh in place of the four k-points changed the cross-section by 1% on average, and moved the edge and peaks by at most 0.1 eV, though a faint peak can come or go. No larger cell was tried, and no second code has repeated a spectrum. Six measured peaks of crystalline β-Ga₂O₃, In₂O₃ and Mg(OH)₂ were compared with our nearest ones. On the scale that we had fixed beforehand, from the highest peaks of ZnO and MgO, r²SCAN's with a whole hole were 1.0 eV off on average, or 30% of the peaks' spacing, which misses our bar of 15%. That matched different peaks of MgO, so after seeing the spectra we set the scale here on ZnO alone. On it the miss is 0.5 eV (15%) with a whole hole in either functional, which is no fresh test. Half a hole does as well on the oxides, but gives no separate first peak in the hydroxide. The heights weren't checked, and we found no measured spectrum of a film like these or of a defect. Sites with no such form, which can be most of them, give no value. Two sites that lead to one form count once, and a quantity is over those that have it in all its methods. The methods share their atoms, so they can agree on a difference that is only the sample's scatter."], "members": [{"member": "In:Ga:Zn = 1:0:2, cooled at 10 K/ps", "note": "Over 31 values, with a standard error of about 0.07. In 13, the form leaves a lasting rearrangement of the film. In 1, the form relaxes to another structure in HSE06. In 5, the form lies over another that a wider search found at its site.", "r²SCAN, whole hole": 531.48, "r²SCAN, half a hole": 531.25, "LAK, whole hole": 531.37}, {"member": "In:Ga:Zn = 1:1:2, cooled at 30 K/ps", "note": "Over 35 values, with a standard error of about 0.09. In 18, the form leaves a lasting rearrangement of the film. In 1, the form relaxes to another structure in HSE06. In 6, the form lies over another that a wider search found at its site.", "r²SCAN, whole hole": 531.82, "r²SCAN, half a hole": 531.71, "LAK, whole hole": 531.69}, {"member": "In:Ga:Zn = 1:3:2, cooled at 10 K/ps", "note": "Over 33 values, with a standard error of about 0.09. In 11, the form leaves a lasting rearrangement of the film. In 5, the form lies over another that a wider search found at its site.", "r²SCAN, whole hole": 532.16, "r²SCAN, half a hole": 532.1, "LAK, whole hole": 532.07}], "agreement": {"margin": 0.13, "all methods": {"on_each_member's_sign": {"agree": 3, "disagree": 0}, "on_each_pair's_order": {"agree": 3, "disagree": 0}}, "r²SCAN, half a hole against r²SCAN, whole hole": {"on_each_member's_sign": {"agree": 3, "disagree": 0}, "on_each_pair's_order": {"agree": 3, "disagree": 0}, "mean_difference": -0.133, "mean_absolute_difference_as_percent_of_the_mean_size": 0.0, "mean_absolute_difference_in_changes_between_members_as_percent_of_their_mean_size": 25.0}, "LAK, whole hole against r²SCAN, whole hole": {"on_each_member's_sign": {"agree": 3, "disagree": 0}, "on_each_pair's_order": {"agree": 3, "disagree": 0}, "mean_difference": -0.11, "mean_absolute_difference_as_percent_of_the_mean_size": 0.0, "mean_absolute_difference_in_changes_between_members_as_percent_of_their_mean_size": 5.9}}}, {"quantity": "the mean over a film of the edge of the most changed O within 4 Å at charge 0, in eV", "methods_and_checks": ["Plane-wave PAW DFT in VASP 6.6.1, with the potentials In_d, Ga_d_GW, Zn, O and H, at 450 eV, in a periodic amorphous cell of about 72 metal atoms, made self-consistent at the one k-point (¼, ¼, ¼). Each run begins with a rough one in PBEsol, which in a charged cell gives a BRMIX warning, as it starts from neutral atoms. Every run is a single point at a structure that r²SCAN relaxed in our DFT code, in a cell that a learned potential had quenched. A defect's structure is a minimum from a search about one site. It needn't be the lowest there, nor its charge the stable one. The cell has one defect for about 100 O, and a uniform background cancels any charge. Its O are matched to the perfect film's by the least movement, which also names any vacant site, and a distance from the defect is from the nearest of that site and its H. The O K edge is the absorption of X-rays by one O's 1s electron, in the dipole approximation, as the mean of three polarisations. The cell is made self-consistent, without spin, with a whole 1s electron or half of one taken from that O and from the cell, in the meta-GGA r²SCAN or LAK. With that density held, the empty levels are found at four special k-points. A line's energy is its level, plus the cost in total energy of the whole hole in the same functional, plus one constant for each method, which puts crystalline ZnO's highest peak at 537.6 eV, the median of seven published spectra, which span 1.1 eV. Lines are Gaussians, 1 eV wide at half height, and there are no vibrations or excitations of a second electron. Everything is for 528 to 548 eV. The edge is where the cross-section first reaches 0.25 Mb, the mean energy is weighted by it, and a peak is a maximum that stands out by 3% of the highest. An initial-state shift is the depth of r²SCAN's 1s level with no hole, less the mean in the perfect cell. For that, the levels of the half of the atoms that lie furthest from the defect are aligned with the perfect cell's. The O is the hydroxyl's, or at a vacancy the one within 4 Å whose level the vacancy changes most, up or down. It's compared with the O at the same site of the perfect film. A film's spectrum would be the mean over all its O. In, Ga and Zn count as bonded to O within 2.65, 2.35 and 2.5 Å, and to H within 2.45, 2.2 and 2.25, and H to O within 1.3. At three sites in r²SCAN with a whole hole, a 3×3×3 mesh in place of the four k-points changed the cross-section by 1% on average, and moved the edge and peaks by at most 0.1 eV, though a faint peak can come or go. No larger cell was tried, and no second code has repeated a spectrum. Six measured peaks of crystalline β-Ga₂O₃, In₂O₃ and Mg(OH)₂ were compared with our nearest ones. On the scale that we had fixed beforehand, from the highest peaks of ZnO and MgO, r²SCAN's with a whole hole were 1.0 eV off on average, or 30% of the peaks' spacing, which misses our bar of 15%. That matched different peaks of MgO, so after seeing the spectra we set the scale here on ZnO alone. On it the miss is 0.5 eV (15%) with a whole hole in either functional, which is no fresh test. Half a hole does as well on the oxides, but gives no separate first peak in the hydroxide. The heights weren't checked, and we found no measured spectrum of a film like these or of a defect. Sites with no such form, which can be most of them, give no value. Two sites that lead to one form count once, and a quantity is over those that have it in all its methods. The methods share their atoms, so they can agree on a difference that is only the sample's scatter."], "members": [{"member": "In:Ga:Zn = 1:0:2, cooled at 10 K/ps", "note": "Over 26 values, with a standard error of about 0.07. In 8, the form is shallow in r²SCAN, and may ionise in a larger cell. In 5, the form leaves a lasting rearrangement of the film. In 2, the form relaxes to another structure in HSE06. In 1, the form lies over another that a wider search found at its site.", "r²SCAN, whole hole": 531.48, "r²SCAN, half a hole": 531.22, "LAK, whole hole": 531.4}, {"member": "In:Ga:Zn = 1:1:2, cooled at 30 K/ps", "note": "Over 32 values, with a standard error of about 0.08. In 6, the form leaves a lasting rearrangement of the film. In 1, the form relaxes to another structure in HSE06. In 1, the form is shallow in r²SCAN, and may ionise in a larger cell.", "r²SCAN, whole hole": 531.91, "r²SCAN, half a hole": 531.78, "LAK, whole hole": 531.83}, {"member": "In:Ga:Zn = 1:3:2, cooled at 10 K/ps", "note": "Over 32 values, with a standard error of about 0.07. In 1, the form lies over another that a wider search found at its site. In 2, the form leaves a lasting rearrangement of the film.", "r²SCAN, whole hole": 532.27, "r²SCAN, half a hole": 532.19, "LAK, whole hole": 532.18}], "agreement": {"margin": 0.12, "all methods": {"on_each_member's_sign": {"agree": 3, "disagree": 0}, "on_each_pair's_order": {"agree": 3, "disagree": 0}}, "r²SCAN, half a hole against r²SCAN, whole hole": {"on_each_member's_sign": {"agree": 3, "disagree": 0}, "on_each_pair's_order": {"agree": 3, "disagree": 0}, "mean_difference": -0.157, "mean_absolute_difference_as_percent_of_the_mean_size": 0.0, "mean_absolute_difference_in_changes_between_members_as_percent_of_their_mean_size": 22.8}, "LAK, whole hole against r²SCAN, whole hole": {"on_each_member's_sign": {"agree": 3, "disagree": 0}, "on_each_pair's_order": {"agree": 3, "disagree": 0}, "mean_difference": -0.0833, "mean_absolute_difference_as_percent_of_the_mean_size": 0.0, "mean_absolute_difference_in_changes_between_members_as_percent_of_their_mean_size": 1.3}}}, {"quantity": "the mean over a film of the mean energy of the most changed O within 4 Å at charge +2, in eV", "methods_and_checks": ["Plane-wave PAW DFT in VASP 6.6.1, with the potentials In_d, Ga_d_GW, Zn, O and H, at 450 eV, in a periodic amorphous cell of about 72 metal atoms, made self-consistent at the one k-point (¼, ¼, ¼). Each run begins with a rough one in PBEsol, which in a charged cell gives a BRMIX warning, as it starts from neutral atoms. Every run is a single point at a structure that r²SCAN relaxed in our DFT code, in a cell that a learned potential had quenched. A defect's structure is a minimum from a search about one site. It needn't be the lowest there, nor its charge the stable one. The cell has one defect for about 100 O, and a uniform background cancels any charge. Its O are matched to the perfect film's by the least movement, which also names any vacant site, and a distance from the defect is from the nearest of that site and its H. The O K edge is the absorption of X-rays by one O's 1s electron, in the dipole approximation, as the mean of three polarisations. The cell is made self-consistent, without spin, with a whole 1s electron or half of one taken from that O and from the cell, in the meta-GGA r²SCAN or LAK. With that density held, the empty levels are found at four special k-points. A line's energy is its level, plus the cost in total energy of the whole hole in the same functional, plus one constant for each method, which puts crystalline ZnO's highest peak at 537.6 eV, the median of seven published spectra, which span 1.1 eV. Lines are Gaussians, 1 eV wide at half height, and there are no vibrations or excitations of a second electron. Everything is for 528 to 548 eV. The edge is where the cross-section first reaches 0.25 Mb, the mean energy is weighted by it, and a peak is a maximum that stands out by 3% of the highest. An initial-state shift is the depth of r²SCAN's 1s level with no hole, less the mean in the perfect cell. For that, the levels of the half of the atoms that lie furthest from the defect are aligned with the perfect cell's. The O is the hydroxyl's, or at a vacancy the one within 4 Å whose level the vacancy changes most, up or down. It's compared with the O at the same site of the perfect film. A film's spectrum would be the mean over all its O. In, Ga and Zn count as bonded to O within 2.65, 2.35 and 2.5 Å, and to H within 2.45, 2.2 and 2.25, and H to O within 1.3. At three sites in r²SCAN with a whole hole, a 3×3×3 mesh in place of the four k-points changed the cross-section by 1% on average, and moved the edge and peaks by at most 0.1 eV, though a faint peak can come or go. No larger cell was tried, and no second code has repeated a spectrum. Six measured peaks of crystalline β-Ga₂O₃, In₂O₃ and Mg(OH)₂ were compared with our nearest ones. On the scale that we had fixed beforehand, from the highest peaks of ZnO and MgO, r²SCAN's with a whole hole were 1.0 eV off on average, or 30% of the peaks' spacing, which misses our bar of 15%. That matched different peaks of MgO, so after seeing the spectra we set the scale here on ZnO alone. On it the miss is 0.5 eV (15%) with a whole hole in either functional, which is no fresh test. Half a hole does as well on the oxides, but gives no separate first peak in the hydroxide. The heights weren't checked, and we found no measured spectrum of a film like these or of a defect. Sites with no such form, which can be most of them, give no value. Two sites that lead to one form count once, and a quantity is over those that have it in all its methods. The methods share their atoms, so they can agree on a difference that is only the sample's scatter."], "members": [{"member": "In:Ga:Zn = 1:0:2, cooled at 10 K/ps", "note": "Over 31 values, with a standard error of about 0.04. In 13, the form leaves a lasting rearrangement of the film. In 1, the form relaxes to another structure in HSE06. In 5, the form lies over another that a wider search found at its site.", "r²SCAN, whole hole": 538.37, "r²SCAN, half a hole": 538.48, "LAK, whole hole": 538.32}, {"member": "In:Ga:Zn = 1:1:2, cooled at 30 K/ps", "note": "Over 35 values, with a standard error of about 0.04. In 18, the form leaves a lasting rearrangement of the film. In 1, the form relaxes to another structure in HSE06. In 6, the form lies over another that a wider search found at its site.", "r²SCAN, whole hole": 538.49, "r²SCAN, half a hole": 538.72, "LAK, whole hole": 538.43}, {"member": "In:Ga:Zn = 1:3:2, cooled at 10 K/ps", "note": "Over 33 values, with a standard error of about 0.04. In 11, the form leaves a lasting rearrangement of the film. In 5, the form lies over another that a wider search found at its site.", "r²SCAN, whole hole": 538.55, "r²SCAN, half a hole": 538.86, "LAK, whole hole": 538.51}], "agreement": {"margin": 0.06, "all methods": {"on_each_member's_sign": {"agree": 3, "disagree": 0}, "on_each_pair's_order": {"agree": 2, "disagree": 0, "too_close_to_tell": 1}}, "r²SCAN, half a hole against r²SCAN, whole hole": {"on_each_member's_sign": {"agree": 3, "disagree": 0}, "on_each_pair's_order": {"agree": 2, "disagree": 0, "too_close_to_tell": 1}, "mean_difference": 0.217, "mean_absolute_difference_as_percent_of_the_mean_size": 0.0, "mean_absolute_difference_in_changes_between_members_as_percent_of_their_mean_size": 111.1}, "LAK, whole hole against r²SCAN, whole hole": {"on_each_member's_sign": {"agree": 3, "disagree": 0}, "on_each_pair's_order": {"agree": 2, "disagree": 0, "too_close_to_tell": 1}, "mean_difference": -0.05, "mean_absolute_difference_as_percent_of_the_mean_size": 0.0, "mean_absolute_difference_in_changes_between_members_as_percent_of_their_mean_size": 11.1}}}, {"quantity": "the mean over a film of the mean energy of the most changed O within 4 Å at charge 0, in eV", "methods_and_checks": ["Plane-wave PAW DFT in VASP 6.6.1, with the potentials In_d, Ga_d_GW, Zn, O and H, at 450 eV, in a periodic amorphous cell of about 72 metal atoms, made self-consistent at the one k-point (¼, ¼, ¼). Each run begins with a rough one in PBEsol, which in a charged cell gives a BRMIX warning, as it starts from neutral atoms. Every run is a single point at a structure that r²SCAN relaxed in our DFT code, in a cell that a learned potential had quenched. A defect's structure is a minimum from a search about one site. It needn't be the lowest there, nor its charge the stable one. The cell has one defect for about 100 O, and a uniform background cancels any charge. Its O are matched to the perfect film's by the least movement, which also names any vacant site, and a distance from the defect is from the nearest of that site and its H. The O K edge is the absorption of X-rays by one O's 1s electron, in the dipole approximation, as the mean of three polarisations. The cell is made self-consistent, without spin, with a whole 1s electron or half of one taken from that O and from the cell, in the meta-GGA r²SCAN or LAK. With that density held, the empty levels are found at four special k-points. A line's energy is its level, plus the cost in total energy of the whole hole in the same functional, plus one constant for each method, which puts crystalline ZnO's highest peak at 537.6 eV, the median of seven published spectra, which span 1.1 eV. Lines are Gaussians, 1 eV wide at half height, and there are no vibrations or excitations of a second electron. Everything is for 528 to 548 eV. The edge is where the cross-section first reaches 0.25 Mb, the mean energy is weighted by it, and a peak is a maximum that stands out by 3% of the highest. An initial-state shift is the depth of r²SCAN's 1s level with no hole, less the mean in the perfect cell. For that, the levels of the half of the atoms that lie furthest from the defect are aligned with the perfect cell's. The O is the hydroxyl's, or at a vacancy the one within 4 Å whose level the vacancy changes most, up or down. It's compared with the O at the same site of the perfect film. A film's spectrum would be the mean over all its O. In, Ga and Zn count as bonded to O within 2.65, 2.35 and 2.5 Å, and to H within 2.45, 2.2 and 2.25, and H to O within 1.3. At three sites in r²SCAN with a whole hole, a 3×3×3 mesh in place of the four k-points changed the cross-section by 1% on average, and moved the edge and peaks by at most 0.1 eV, though a faint peak can come or go. No larger cell was tried, and no second code has repeated a spectrum. Six measured peaks of crystalline β-Ga₂O₃, In₂O₃ and Mg(OH)₂ were compared with our nearest ones. On the scale that we had fixed beforehand, from the highest peaks of ZnO and MgO, r²SCAN's with a whole hole were 1.0 eV off on average, or 30% of the peaks' spacing, which misses our bar of 15%. That matched different peaks of MgO, so after seeing the spectra we set the scale here on ZnO alone. On it the miss is 0.5 eV (15%) with a whole hole in either functional, which is no fresh test. Half a hole does as well on the oxides, but gives no separate first peak in the hydroxide. The heights weren't checked, and we found no measured spectrum of a film like these or of a defect. Sites with no such form, which can be most of them, give no value. Two sites that lead to one form count once, and a quantity is over those that have it in all its methods. The methods share their atoms, so they can agree on a difference that is only the sample's scatter."], "members": [{"member": "In:Ga:Zn = 1:0:2, cooled at 10 K/ps", "note": "Over 26 values, with a standard error of about 0.04. In 8, the form is shallow in r²SCAN, and may ionise in a larger cell. In 5, the form leaves a lasting rearrangement of the film. In 2, the form relaxes to another structure in HSE06. In 1, the form lies over another that a wider search found at its site.", "r²SCAN, whole hole": 538.47, "r²SCAN, half a hole": 538.56, "LAK, whole hole": 538.42}, {"member": "In:Ga:Zn = 1:1:2, cooled at 30 K/ps", "note": "Over 32 values, with a standard error of about 0.05. In 6, the form leaves a lasting rearrangement of the film. In 1, the form relaxes to another structure in HSE06. In 1, the form is shallow in r²SCAN, and may ionise in a larger cell.", "r²SCAN, whole hole": 538.51, "r²SCAN, half a hole": 538.72, "LAK, whole hole": 538.47}, {"member": "In:Ga:Zn = 1:3:2, cooled at 10 K/ps", "note": "Over 32 values, with a standard error of about 0.04. In 1, the form lies over another that a wider search found at its site. In 2, the form leaves a lasting rearrangement of the film.", "r²SCAN, whole hole": 538.68, "r²SCAN, half a hole": 539.0, "LAK, whole hole": 538.64}], "agreement": {"margin": 0.07, "all methods": {"on_each_member's_sign": {"agree": 3, "disagree": 0}, "on_each_pair's_order": {"agree": 2, "disagree": 0, "too_close_to_tell": 1}}, "r²SCAN, half a hole against r²SCAN, whole hole": {"on_each_member's_sign": {"agree": 3, "disagree": 0}, "on_each_pair's_order": {"agree": 2, "disagree": 0, "too_close_to_tell": 1}, "mean_difference": 0.207, "mean_absolute_difference_as_percent_of_the_mean_size": 0.0, "mean_absolute_difference_in_changes_between_members_as_percent_of_their_mean_size": 109.5}, "LAK, whole hole against r²SCAN, whole hole": {"on_each_member's_sign": {"agree": 3, "disagree": 0}, "on_each_pair's_order": {"agree": 2, "disagree": 0, "too_close_to_tell": 1}, "mean_difference": -0.0433, "mean_absolute_difference_as_percent_of_the_mean_size": 0.0, "mean_absolute_difference_in_changes_between_members_as_percent_of_their_mean_size": 4.8}}}]}